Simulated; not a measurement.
{"formula": "IrAs3", "space_group": "Im-3", "property": "relaxed structure and formation energy", "method": {"name": "r²SCAN", "program": "dft", "known_error": "On compounds other than oxides and halides in our tests, it missed measured formation enthalpies by 0.06 eV per atom and volumes by 1.6% on average. Its competing phases and elements may have used one too. Put on one zero, their energies agreed within 0.13 meV per atom in nine of ten, but about one magnetic run in fifty ended in another state."}, "notes": ["A learned potential took the relaxation's first steps, and DFT finished it. No distortion of lower symmetry was looked for, except any that an order of spins or orbitals brings, so the crystal may be unstable against one.", "The values with spin–orbit coupling rest on a further run, with no atom moved. All the others leave it out.", "The hull is built from a list of measured and predicted phases of these elements, in the same method. Most of those were relaxed by a learned potential and then loosely by DFT, which in a few left the potential's cell as it was.", "In our tests the cohesive energies of 22 transition metals missed by 0.4 eV per atom on average, and a compound carries its elements' errors in proportion.", "The formation energy is relative to fcc Ir and black As (not its usual form).", "Our list of phases has no other structure of this formula, so none was compared."], "caution": "Some of these results are doubtful; see the notes after them.", "values": {"formation_energy_eV_per_atom": -0.495, "energy_above_hull_meV_per_atom": 0, "cohesive_energy_eV_per_atom": 4.43, "band_gap_eV": 0.39, "gap_is_direct": true, "least_direct_gap_eV": 0.39, "density_g_per_cm3": 8.97, "volume_Å3_per_atom": 19.29, "magnetic_order": "none", "formation_energy_with_spin_orbit_eV_per_atom": -0.488, "band_gap_with_spin_orbit_eV": 0.42, "least_direct_gap_with_spin_orbit_eV": 0.42, "dimensions_of_bonding": 3, "is_polar": false, "nearest_neighbours_Å": {"Ir–As": 2.45}, "neighbours": {"Ir": "6 As at 2.45 Å [IrAs₆ octahedron, angles 84 to 96°]", "As": "2 Ir at 2.45 Å and 2 As at 2.47 and 2.59 Å"}, "lowest_mixture_of_other_formulas": [{"formula": "IrAs2", "space_group": "P2_1/c", "share_of_atoms": 0.75, "formation_energy_eV_per_atom": -0.555, "structure_is_from": "the Materials Project"}, {"formula": "As", "share_of_atoms": 0.25}], "energy_above_that_mixture_meV_per_atom": -79}, "measured": ["Measured at an unlisted temperature: a = 8.467 Å (Acta Chemica Scandinavica A 28, 99, 1974; COD 9016517). The relaxed volume is 1.7% larger. In the measured cell, the relaxed fractional coordinates put every atom within 0.01 Å of its measured place.", "Measured: density 9.12 g/cm³ (skutterudite, 298 K, X-ray density).", "Measured: density 9.12 g/cm³ (skutterudite).", "Measured: volume 18.97 Å³/atom (diffraction)."], "structure": {"cell": {"a": 8.514}, "sites": [["Ir", "8c", 0.25, 0.25, 0.25], ["As", "24g", 0, 0.1451, 0.3479]], "relaxed_in": "r²SCAN", "before_relaxation": {"source": "a measured one from the Crystallography Open Database", "space_group": "Im-3", "cell": {"a": 8.467}, "sites": [["Ir", "8c", 0.25, 0.25, 0.25], ["As", "24g", 0, 0.1454, 0.3477]]}}, "notes_on_the_results": {"notes": ["With a gap as narrow as this crystal's, r²SCAN can put the wrong valley lowest, as it does in Ge.", "Through its 6 As, Ir shares corners with 6 Ir (Ir–As–Ir 120°).", "The relaxed crystal is itself among the listed phases, one from the Materials Project, and the Materials Project or the COD lists a sample in its space group.", "No moments survive from a start with parallel spins.", "The band gap is direct, at Γ.", "Spin–orbit coupling changes the gap by at most a third, and on average narrows the direct gaps by under a third of the least one, so the bands are taken not to be inverted by it.", "In r²SCAN, a gap as narrow as this crystal's is often half the real one, or less."]}, "run_times": {"relaxation_and_ground_state": ["r²SCAN single point, 6 runs (16 atoms): from 6 s (32 k-points, light settings) to 23 s (5×5×5 k-mesh) on 4 vCPUs, summing to 80 s.", "r²SCAN relaxation (16 atoms, 4×4×4 k-mesh, 5 steps): 26 s on 4 vCPUs (Intel Xeon).", "r²SCAN single point with band energies (16 atoms, 5×5×5 k-mesh, bands at 35 k-points): 6 s on 16 vCPUs (AMD EPYC).", "r²SCAN single point with band energies, 2 runs (16 atoms, 5×5×5 k-mesh, bands at 2 k-points): 16 to 18 s each on 4 vCPUs (Intel Xeon).", "r²SCAN+SOC single point with band energies, 2 runs (16 atoms, 32 k-points): 11 s (with a search for the band edges over many further k-points) and 17 s (bands at 7 k-points) on 16 vCPUs (AMD EPYC).", "Together these used 18 vCPU-minutes."]}}